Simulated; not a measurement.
{"formula": "Ni2RhPd", "space_group": "P4/mmm", "property": "relaxed structure and formation energy", "method": {"name": "r²SCAN", "program": "dft", "known_error": "On magnetic metals in our tests, it missed measured formation enthalpies by 0.08 eV per atom and volumes by 2% on average. Its competing phases and elements may have used any of our builds. Put on one zero, their energies agreed within 0.13 meV per atom in nine of ten, but about one magnetic run in fifty ended in another state."}, "notes": ["A learned potential took the relaxation's first steps, and DFT finished it. No distortion of lower symmetry was looked for, except any that an order of spins or orbitals brings, so the crystal may be unstable against one.", "The hull is built from a list of measured and predicted phases of these elements, in the same method. Most of those were relaxed by a learned potential and then loosely by DFT, which in a few left the potential's cell as it was.", "In our tests the cohesive energies of 22 transition metals missed by 0.4 eV per atom on average, and a compound carries its elements' errors in proportion.", "The states at the Fermi level are averaged over about 0.1 eV.", "The formation energy is relative to ferromagnetic fcc Ni, fcc Rh and fcc Pd (ferromagnetic in r²SCAN, unlike the real metal; the moments lower that metal by about 10 meV per Pd atom).", "Our list of phases has no other structure of this formula, so none was compared.", "The calculation leaves out spin–orbit coupling, which is strong on Rh, and can change or remove the moments, and with them the order and any gap.", "r²SCAN can give a metal moments that are too large, or that the real one lacks, and can choose the wrong order."], "structure": {"cell": {"a": 2.651, "c": 7.206}, "sites": [["Ni", "2g", 0, 0, 0.2443], ["Rh", "1c", 0.5, 0.5, 0], ["Pd", "1d", 0.5, 0.5, 0.5]], "relaxed_in": "r²SCAN", "before_relaxation": {"source": "a calculated one from the Alexandria database", "space_group": "P4/mmm", "cell": {"a": 2.677, "c": 7.308}, "sites": [["Ni", "2g", 0, 0, 0.2437], ["Rh", "1c", 0.5, 0.5, 0], ["Pd", "1d", 0.5, 0.5, 0.5]]}}, "values": {"formation_energy_eV_per_atom": 0.02, "energy_above_hull_meV_per_atom": 29, "cohesive_energy_eV_per_atom": 4.69, "band_gap_eV": 0.0, "states_at_fermi_level_per_eV_per_atom": 0.94, "unenhanced_sommerfeld_coefficient_mJ_per_K2_per_mol_of_atoms": 2.22, "density_g_per_cm3": 10.71, "volume_Å3_per_atom": 12.66, "magnetic_order": "ferromagnetic", "kind_of_order_is_decided_in_this_method": true, "net_moment_μB_per_formula_unit": 3.06, "dimensions_of_bonding": 3, "is_polar": false, "nearest_neighbours_Å": {"Ni–Rh": 2.57, "Ni–Pd": 2.63}, "neighbours": {"Ni": "4 Rh at 2.57 Å, 4 Pd at 2.63 Å and 4 Ni at 2.65 Å [cuboctahedron]", "Rh": "8 Ni at 2.57 Å and 4 Rh at 2.65 Å [cuboctahedron]", "Pd": "8 Ni at 2.63 Å and 4 Pd at 2.65 Å [cuboctahedron]"}, "shortest_distances_of_other_pairs_Å": {"Rh–Pd": 3.6}, "lowest_mixture_of_other_formulas": [{"formula": "Ni4Rh", "space_group": "I4/m", "share_of_atoms": 0.521, "formation_energy_eV_per_atom": -0.002, "structure_is_from": "Alexandria"}, {"formula": "NiPd3", "space_group": "P4/mmm", "share_of_atoms": 0.333, "formation_energy_eV_per_atom": -0.023, "structure_is_by_analogy": true}, {"formula": "Rh", "share_of_atoms": 0.146}], "energy_above_that_mixture_meV_per_atom": 29}, "run_times": {"relaxation_and_ground_state": ["The learned potential PET-OMat, first guess at the structure, which DFT may not use (4 atoms): 9 s on 4 vCPUs (AMD EPYC).", "r²SCAN single point, 17 runs: from 6 s (4 atoms, 196 k-points, spin-polarised) to 56 s (8 atoms, 432 k-points, spin-polarised, light settings) on 4 vCPUs (AMD EPYC), summing to 5.4 min.", "r²SCAN single point, 4 runs (8 atoms, spin-polarised): from 11 s (486 k-points, light settings) to 20 s (2,028 k-points) on 16 vCPUs (AMD EPYC), summing to 60 s.", "r²SCAN relaxation (4 atoms, 726 k-points, spin-polarised, 5 steps): 27 s on 4 vCPUs (AMD EPYC).", "r²SCAN relaxation, 3 runs (spin-polarised): from 18 s (4 atoms, 4,056 k-points, 4 steps) to 30 s (8 atoms, 2,028 k-points, 6 steps) on 16 vCPUs, summing to 73 s.", "r²SCAN single point with band energies (4 atoms, 4,056 k-points, bands at 355 k-points, spin-polarised): 10 s on 16 vCPUs (AMD EPYC).", "Together these used 62 vCPU-minutes."]}}